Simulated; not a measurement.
{"formula": "SrCa2LaPt", "space_group": "P4/mmm", "property": "electric field gradients and quadrupole couplings", "method": {"name": "r²SCAN", "program": "dft", "known_error": "These runs use's own PAW data, which differ from the ground state's."}, "notes": ["The gradients are for atoms at rest. Vzz is the tensor's principal value of largest size. A coupling is the size of eQVzz/h, for the isotope's tabulated quadrupole moment Q (Stone, IAEA, INDC(NDS)-0833, 2021).", "Spin–orbit coupling is left out, which can move the gradients at and beside Pt. In our tests it moved some heavy elements' by next to nothing, and Bi's in Bi₂Se₃ by over half.", "We haven't compared a gradient at Pt with measurement, so the known error doesn't cover it."], "caution": "Some of these results are doubtful; see the notes after them.", "structure": {"cell": {"a": 5.842, "c": 5.613}, "sites": [["Sr", "1a", 0, 0, 0], ["Ca", "2e", 0, 0.5, 0.5], ["La", "1c", 0.5, 0.5, 0], ["Pt", "1d", 0.5, 0.5, 0.5]], "relaxed_in": "r²SCAN", "starting_structure": "a calculated one from the Alexandria database"}, "values": {"sites": {"Sr": {"Vzz_1e21_V_per_m2": 1.36, "asymmetry": 0.0, "isotope": "87Sr", "quadrupole_coupling_size_MHz": 10.1, "highest_NQR_line_MHz": 1.68}, "Ca": {"Vzz_1e21_V_per_m2": -5.15, "asymmetry": 0.08, "isotope": "43Ca", "quadrupole_coupling_size_MHz": 5.08, "highest_NQR_line_MHz": 1.09}, "La": {"Vzz_1e21_V_per_m2": -8.48, "asymmetry": 0.0, "isotope": "139La", "quadrupole_coupling_size_MHz": 42.3, "highest_NQR_line_MHz": 9.06}, "Pt": {"Vzz_1e21_V_per_m2": 39.8, "asymmetry": 0.0, "Vzz_axis": "along c (towards a neighbouring La)"}}}, "ground_state": {"method": "r²SCAN", "program": "dft", "energy_above_hull_meV_per_atom": 32, "magnetic_order": null}, "notes_on_the_results": {"notes": ["By Löwdin's projections in the DFT code, Pt's d orbitals hold 9.05 electrons, and dxy + dx²−y² − (dxz + dyz)/2 − dz² is +0.16, with z along the axis of Vzz. These counts move charge from anions to cations, so they compare only between sites with like neighbours, and to about 0.03 electron. A positive imbalance makes Vzz more positive, but uneven p orbitals, which aren't counted, often outweigh it.", "The gradient at Pt is what is left of large parts that cancel.", "At Sr, Ca and La, a coarser mesh of k-points may change the gradient by up to a quarter, or by 0.04 × 10²¹ V/m² where it is small."]}, "run_times": {"this_property": ["r²SCAN single point with electric field gradients (5 atoms, 1,960 k-points): 68 s on 4 vCPUs (Intel Xeon).", "r²SCAN single point with electric field gradients on a coarser k-mesh as a check (5 atoms, 972 k-points): 30 s on 4 vCPUs (Intel Xeon).", "r²SCAN single point (5 atoms, 432 k-points): 11 s on 4 vCPUs (AMD EPYC).", "Together these used 7.3 vCPU-minutes."]}}